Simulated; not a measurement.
{"film": "Mo", "face": "Mo(110)", "precursor": "MoCl4", "co_reactants": ["O2", "CH3OH"], "about": "A calculated cycle of thermal atomic layer deposition (ALD), in growth on one face of the film itself, so it says nothing of nucleation on another material. Its values are calculated, and use a measurement only where they say so. The precursor and the process may never have been tried, and volatility wasn't calculated. * marks an adsorbed species, (g) a gas and (s) a solid. Formulas show which atoms are joined, and no multiple bonds.", "caveat": "In rev-vdW-DF2's tests of this slab with Cl, CO and an adatom, a finer k-mesh than the energies' moved an energy of adsorption by up to 0.03 eV (1.5%), a wider cell (where the site was the same) by 0.02 eV (0.8%), and more held layers by 0.02 eV (0.9%), where the percentages are of those energies' mean size.", "series": ["Thermal ALD on Mo(110) with O2 and then CH3OH, in which the metal's precursor changes", "Thermal ALD on Mo(110) from MoCl4, in which the co-reactant changes", "Thermal ALD from MoCl4 and O2 and then CH3OH, in which the film or its face changes"], "conditions": "MoCl4 at 10 Pa for 2 s, then O2 at 100 Pa for 10 s, then CH3OH at 100 Pa for 10 s, each followed by 5 s in vacuum. Single MoCl4 units are in equilibrium with larger molecules, which are taken to land as such units with no barrier.", "method": {"slab": "The slab was cut from the crystal at rev-vdW-DF2's lattice (a = 3.149 Å), and is 6.7 Å thick, with its lowest 50% of atoms held.", "dft": "Plane-wave PAW DFT in our DFT code. Each adsorbed fragment and each step was calculated alone on a slab about 11 to 14 Å wide. Learned potentials proposed poses and paths, and rev-vdW-DF2 gave the structures and the adsorbates' harmonic vibrations. r²SCAN+rVV10, optB88-vdW and RPBE are single points on those. optB88-vdW is close kin to rev-vdW-DF2, so their agreement shows little. RPBE has no dispersion, and can leave a molecule unbound on those structures, which acts as a false barrier to its landing, so its kinetics means little for bulky precursors.", "network": "The steps were listed by rule: the loss of each ligand, the scissions of small fragments, chosen transfers of H and of ligands, and the ways to volatile products. A step outside that list may be faster. A metal complex or silane that any of our cycles doses is taken only in the pose in which it lands, even where a step makes it on the face. Some have a form that is lower by 0.2 to about 2 eV, so such a step can be far too slow. No step here joins C* to C2*, which can matter. ", "rates": "Harmonic transition-state theory, on the adsorbates' own modes less a saddle's lowest, with those under 50 cm⁻¹ raised to that, and ideal gases with their full entropy. There's no tunnelling, and equivalent paths count once. Diffusion and a molecule's landing in its adsorbed state are assumed to have no barrier. An atom joins or leaves a solid, with no barrier, as a bare adatom. On a flat face a lone one usually lies well above the solid, so the last ligand may leave more easily at a real step or island. A metal atom can also do so with one of the face's O, as at a kink, and in a further run with one halogen. Either can give etching, which may or may not be real. Where DFT's layers of a compound film's own elements, or of Al or Zn, gather into islands, atoms also pass straight between those and the solids, which can speed etching as well as growth, though a step's values are a lone adatom's. Other atoms first have to leave theirs.", "simulation": "Our own mean-field rate equations, with 15 sites a nm² and nothing fitted to measurements, ran from the clean face for up to 100 cycles. Residues can go on building up for thousands, so even a growth that isn't marked as still changing may later fall, or stop. By-products never return, one with a metal, Si or B but no C or H leaves no faster than its vapour pressure in that functional allows (where it isn't also a reactant, and the calculated solids and 100 Pa of O2 can make it up; RPBE's is often many powers of ten above the others', and can give false etching), and the face keeps its structure. In a cycle, residues stay on top and block the face, and a solid that their chemical potentials favour is only noted. The precursor was also run by itself, on the steps that all its cycles on this face share, and once more with its metal's carbides, nitrides, oxides and phosphides free to grow and one atomic layer of the film within reach. Any carbon of its own can also become graphite, with no barrier, in a third such run, and in no other. In those three its own O, and its N except on a nitride, are crowded as its other fragments are. No other solid has a surface of its own, so the model can miss the growth of an oxide that ends a real window. The cycles ended sooner only where they repeated exactly, or were very slow to integrate. Any others are marked as still changing if their deposit varied by over 5% plus 0.005 atoms a nm² in the last 30, unless they swing. A swing's mean can depend on the time steps. Bare foreign adatoms that are under 1e-20 a site name no solid, unless the face also holds islands of them, or bare carbon chains.", "crowding": "A fragment's binding weakens as in DFT's layers of it, or of one with the same two or more atoms other than H, and steeply beyond the densest, which a small cell can make too sharp for a large ligand. Any other, and NH3, is raised by the layer's spreading pressure times its van der Waals footprint, and if it's volatile by at most its binding. Any attraction in DFT's layers is left out, unless single atoms gather into islands. A gas with a calculated vapour pressure counts as volatile above 1e-4 Pa, a sharp switch that can itself start or stop the growth. Only this cycle's own layers lend their curves, so another cycle on this face may crowd the same fragment differently. A molecule that may lie on top of the layer takes almost no room, so one that evaporates slowly can pile up past a layer. A metal complex's saddle is raised as its reactants are, and any other by the mean of its two sides. There are no hydrogen bonds between unlike species, so NH3 and H2O are hindered too much. In 5678 of our rev-vdW-DF2 calculations of a fragment or a saddle in a layer of another, made after this rule was chosen, the mean rise was 0.52 eV, and 0.80 eV by this rule, whose mean error was 0.50 eV (77% of the rises' mean size). 40% of those layers were of O, CO, Cl or F, and 75% on pure metals. A full layer can jam, since a step's products need their whole size in it, which can give a false lack of growth. Growth can be very sensitive to those sizes: making one residue 7% smaller cut one cycle's a hundredfold, and giving fragments that differ only in H their own sizes, in place of one, moved some onsets by over 200 K, in several functionals alike. The model also assumes that H crowds only H, that bare metal atoms crowd only each other, that a co-reactant's own O, N, halogen, Si, B, Al or Zn species crowd only each other (but for O beside a halide or oxide precursor), and that all the rest crowd each other. In DFT's layers those groups do crowd each other. The assumption stands in for a real layer's defects and for reactions on top of it, so the groups' amounts can add up to more than a real face holds. One further run has a single group."}, "checks_against_measurements": ["This model missed our pass mark against published processes (70% of each outcome right, and temperatures within 50 K, better than guessing their median and 75% in order). So did an earlier version, whose cases guided its changes. It ran at its own doses, on flat faces, and is fitted to no case, but wasn't built blind to any. Growth counted, self-limited or not, at any temperature that the paper tried, unless one foreign solid stayed favoured. The figures are rev-vdW-DF2's. Its new cases are too few for a pass. Of 6 processes that grew the metal, it grew it in 3, but all of those are just old cases with one more dose. In 6 that grew an oxide or a nitride, it grew no metal, but nothing else either. For 7 precursors, its temperatures of decomposition were a mean 219 K from the published ones (42% of the absolute temperature; +162 K with its sign), or 120 K (23%; +40 K) if their carbon can become graphite, against 85 K for guessing their median. Many of the published ones are only upper bounds, and one is disputed. On the old cases, which are no test of the changes, it grew the metal in 19 of the 24 that did (RPBE in 4, and rev-vdW-DF2 in 2 if every adsorbate crowds every other), and wrongly in 3 of the 11 that didn't. It was off by 78 K (16%; +58 K) in 18 lowest reported temperatures of growth, against 47 K for guessing, and by 267 K (50%; +255 K) in 8 of decomposition, or 126 K (24%; +37 K) with graphite, against 86 K. Temperatures outside 50 to 650 °C count as those ends, and without graphite 9 of the 15 precursors didn't decompose below 650 °C. Most of the processes that grew the metal burn the ligands of Ru, Rh or Ir, and none confirms the model's growth from a chloride, or of a silicide or an aluminide.", "Against the tabulated enthalpies of 26 whole reactions of 12 precursors (halides, carbonyls and RuO₄), for each molecule of precursor, the mean absolute error was 1.57 eV (47% of the mean size) in rev-vdW-DF2, 1.59 (47%) in r²SCAN+rVV10, 1.94 (57%) in optB88-vdW and 1.76 (52%) in RPBE. Every one was too far uphill in every method, so the methods' spread doesn't show this error. VASP repeated three of them in all but RPBE, and was a further 0.05 to 0.36 eV uphill (2% to 13% of the error). In rev-vdW-DF2, 93 differences between them of over 0.3 eV (5.1 on average) were 15% off, and 95% had the right sign. So rev-vdW-DF2 missed our pass mark (0.5 eV and 15%). For 3 that burn two precursors' ligands, the mean absolute error was 5.53 eV (8.9% of the mean size) in rev-vdW-DF2, 4.46 (7.1%) in r²SCAN+rVV10, 5.67 (9.1%) in optB88-vdW and 4.88 (7.8%) in RPBE. So rev-vdW-DF2 missed our pass mark (the same).", "Against 15 barriers of small molecules on Ru, Rh, Ir and NiAl, derived from measurements (three are those of functionals that match molecular beams, one of them RPBE), the mean absolute error was 0.41 eV (46% of the mean size) in rev-vdW-DF2, 0.50 (55%) in r²SCAN+rVV10, 0.35 (39%) in optB88-vdW and 0.16 (18%) in RPBE. On average rev-vdW-DF2 put the 7 from the gas 0.56 eV (77%) too low, the 5 splittings on the surface 0.29 eV (31%) too low and the 3 recombinations 0.28 eV (22%) too high. In rev-vdW-DF2, 29 differences between them of over 0.2 eV (0.87 on average) were 58% off, and 86% had the right sign. So rev-vdW-DF2 missed our pass mark (0.2 eV and 25%, with differences under 50% off and 85% right in sign). RPBE met it. Trends between faces are barely tested. No measured case had a halogen, a precursor or a large ligand, or was on Mo or a silicide.", "Against 9 binding energies of H, O and small molecules on Ru, Rh and Ir, derived from measurements, the mean absolute error was 0.33 eV (29% of the mean size) in rev-vdW-DF2, 0.49 (43%) in r²SCAN+rVV10, 0.33 (29%) in optB88-vdW and 0.29 (25%) in RPBE. In rev-vdW-DF2, all of them were too strong. RPBE's error is mostly that of NH₃ and two alkanes, which it binds too weakly or not at all. In rev-vdW-DF2, 7 differences between them of over 0.2 eV (0.61 on average) were 25% off, and 100% had the right sign. So rev-vdW-DF2 missed our pass mark (0.2 eV and 25%, with differences under 50% off and 85% right in sign). Trends between faces are barely tested. No measured case had a halogen, a precursor or a large ligand, or was on Mo or a compound."], "this_network": {"fragments": 54, "steps": {"with a saddle": 93, "with no saddle on their lowest proposed path": 4, "with an estimated top": 4, "dropped, since a fragment of theirs falls apart by itself": 2, "left out for want of a value": 1}, "layers": 11, "left_out": ["MoCl* + H* → Mo* + HCl*"]}, "how_steps_are_given": "Each functional's list is the reaction energy and the barrier (electronic, in eV), and log10 of the rate constant per second at 200, 300 and 400 °C. All are for the bare face, and count from reactants that lie apart, so crowding changes them. A rate is the constant times each reactant's coverage, and a landing's is for one site at its dose's pressure. The bonds and the prefactor are rev-vdW-DF2's, and the prefactor goes with the electronic barrier at 300 °C. The lists of fastest steps rank only scissions, chosen transfers and desorption, and not additions or most other reverse steps, which may be faster.", "cycle": {"simulation": "rev-vdW-DF2's at 400 °C", "outcome": "no growth of Mo, with solid MoO2 favoured", "route": "A closed route for one unit of film, which doesn't run at any useful rate. It's pieced together from the commonest steps in any of that simulation's cycles, with a preference for taking up a co-reactant and for ordinary by-products. On balance this route takes up no O2.", "net": {"reaction": "MoCl4(g) + 2 CH3OH(g) → Mo(s) + 2 HCHO(g) + 4 HCl(g)", "electronic energy, and free energy at 200, 300 and 400 °C with each gas at 1 bar, in eV": {"rev-vdW-DF2": [2.79, 0.51, 0.14, -0.23], "r²SCAN+rVV10": [3.49, 1.21, 0.84, 0.47], "optB88-vdW": [3.02, 0.74, 0.37, 0.0], "RPBE": [2.85, 0.57, 0.2, -0.17]}, "agreement": "The functionals agree on the sign at 300 °C, where they differ by up to 0.70 eV, or 181% of its mean size.", "by_other_methods": {"about": "Enthalpy at 298 K, partly from measurement. The gases and the solid's free atoms are in each method, in Gaussians, with rev-vdW-DF2's vibrations. The atoms condense by their elements' measured enthalpies of sublimation (CRC Handbook, 2000), and a compound forms from its elements in rev-vdW-DF2. It has no spin–orbit coupling, whose lowering of a heavy atom would put deposition further downhill. No rate or simulation uses it. Against the tabulated enthalpies of 12 reductions of gaseous halides and oxides by H₂, the mean absolute error was 0.46 eV (20% of the mean size) in ωB97M-V, 0.55 (23%) in ωB97M(2) and 0.35 (15%) in CCSD(T). So ωB97M-V missed our pass mark (0.5 eV and 15%). On the 26 reactions by which the slabs' methods were checked, the mean absolute error was 0.72 eV (21% of the mean size) in ωB97M-V, 0.85 (25%) in ωB97M(2) and 0.32 (9.4%) in CCSD(T). On the 3 that burn ligands, the mean absolute error was 1.68 eV (2.7% of the mean size) in ωB97M-V, 1.68 (2.7%) in ωB97M(2) and 0.32 (2.1%) in CCSD(T) (on the 1 that gave a value). No scored case had Rh or Ir.", "enthalpy_at_25_°C_eV": {"CCSD(T)": 1.29, "ωB97M-V": 1.43, "ωB97M(2)": 1.61}}}, "doses": [{"dose": "MoCl4", "sum": "MoCl4(g) + 4 H* → Mo(s) + 4 HCl(g)", "steps": [{"step": "MoCl4(g) → MoCl4*", "rev-vdW-DF2": [-5.74, 0.0, 3.7, 3.7, 3.6], "r²SCAN+rVV10": [-5.91, 0.0, 3.7, 3.7, 3.6], "optB88-vdW": [-5.64, 0.0, 3.7, 3.7, 3.6], "RPBE": [-3.59, 0.0, 3.7, 3.7, 3.6]}, {"step": "MoCl4* → MoCl2* + 2 Cl*, with no saddle by assumption", "note": "Many starts of MoCl4* fell apart as they relaxed on the learned potential PET-MAD, so the simulation lets it split and rejoin with no saddle, beside any path that has one. DFT didn't test that.", "reaction_energy_eV": {"rev-vdW-DF2": -0.99, "r²SCAN+rVV10": -0.95, "optB88-vdW": -0.99, "RPBE": -1.17}}, {"step": "MoCl2* → MoCl* + Cl*", "rev-vdW-DF2": [0.04, 0.38, 8.8, 9.5, 10.0], "r²SCAN+rVV10": [-0.01, 0.35, 9.1, 9.8, 10.2], "optB88-vdW": [0.06, 0.4, 8.6, 9.3, 9.9], "RPBE": [0.11, 0.49, 7.7, 8.6, 9.2], "bonds_at_the_saddle": "Mo–Cl 2.88 Å", "log10_prefactor": 12.8}, {"step": "MoCl* → Mo* + Cl*", "rev-vdW-DF2": [-0.3, 0.09, 11.7, 11.9, 12.0], "r²SCAN+rVV10": [-0.32, 0.08, 11.8, 12.0, 12.1], "optB88-vdW": [-0.28, 0.09, 11.7, 11.9, 12.0], "RPBE": [-0.19, 0.14, 11.2, 11.5, 11.6], "bonds_at_the_saddle": "Mo–Cl 2.72 Å", "log10_prefactor": 12.7}, {"step": "Mo* → Mo(s)", "reaction_energy_eV": {"rev-vdW-DF2": -1.12, "r²SCAN+rVV10": -1.18, "optB88-vdW": -1.03, "RPBE": -0.99}}, {"step": "HCl* → HCl(g)", "times": "4", "rev-vdW-DF2": [0.36, 0.36, 10.5, 11.1, 11.4], "r²SCAN+rVV10": [0.43, 0.43, 9.8, 10.4, 10.9], "optB88-vdW": [0.37, 0.37, 10.4, 11.0, 11.3], "RPBE": [-0.06, 0.0, 13.0, 13.1, 13.1], "log10_prefactor": 14.2}, {"step": "Cl* + OH* → HCl* + O*", "times": "4", "note": "Its lowest proposed path had no saddle. Any further barrier is the height of a pose on that path over the lowest one.", "rev-vdW-DF2": [1.37, 1.37, 1.0, 3.4, 5.0], "r²SCAN+rVV10": [1.51, 1.51, -0.5, 2.2, 4.0], "optB88-vdW": [1.35, 1.35, 1.2, 3.6, 5.2], "RPBE": [1.16, 1.16, 2.9, 4.9, 6.3], "log10_prefactor": 15.4}, {"step": "H* + O* → OH*", "times": "4", "rev-vdW-DF2": [1.12, 1.76, -4.9, -1.6, 0.7], "r²SCAN+rVV10": [1.17, 1.86, -5.9, -2.5, 0.0], "optB88-vdW": [1.12, 1.82, -5.4, -2.1, 0.3], "RPBE": [1.11, 1.74, -4.6, -1.4, 0.8], "bonds_at_the_saddle": "O–H 1.16 Å", "log10_prefactor": 13.9}]}, {"dose": "CH3OH", "sum": "2 CH3OH(g) → 2 HCHO(g) + 4 H*", "steps": [{"step": "CH3OH(g) → CH3OH*", "times": "2", "rev-vdW-DF2": [-0.84, 0.0, 5.2, 5.1, 5.1], "r²SCAN+rVV10": [-0.96, 0.0, 5.2, 5.1, 5.1], "optB88-vdW": [-0.87, 0.0, 5.2, 5.1, 5.1], "RPBE": [-0.27, 0.0, 4.4, 4.1, 4.0]}, {"step": "CH3OH* → CH3O* + H*", "times": "2", "rev-vdW-DF2": [-1.57, 0.25, 11.6, 11.7, 11.9], "r²SCAN+rVV10": [-1.69, 0.25, 11.5, 11.7, 11.8], "optB88-vdW": [-1.58, 0.28, 11.2, 11.4, 11.6], "RPBE": [-1.29, 0.41, 9.8, 10.3, 10.6], "bonds_at_the_saddle": "O–H 1.18 Å", "log10_prefactor": 13.9}, {"step": "CH3O* → HCHO* + H*", "times": "2", "rev-vdW-DF2": [-0.23, 0.88, 5.1, 6.4, 7.4], "r²SCAN+rVV10": [-0.32, 0.88, 5.0, 6.3, 7.3], "optB88-vdW": [-0.11, 0.96, 4.1, 5.7, 6.7], "RPBE": [-0.08, 0.97, 4.0, 5.6, 6.6], "bonds_at_the_saddle": "C–H 1.55 Å", "log10_prefactor": 14.1}, {"step": "HCHO* → HCHO(g)", "times": "2", "rev-vdW-DF2": [2.39, 2.39, -7.8, -3.4, -0.4], "r²SCAN+rVV10": [2.68, 2.68, -10.8, -5.9, -2.5], "optB88-vdW": [2.33, 2.33, -7.1, -2.9, 0.0], "RPBE": [1.57, 1.57, 1.0, 3.8, 5.8], "log10_prefactor": 17.6}]}]}, "competing_reactions": {"fastest_steps_of_each_reactant_and_ligand": {"MoCl4*": [{"step": "MoCl4* → MoCl2* + 2 Cl*, with no saddle by assumption", "values": "as above"}, {"step": "MoCl4* → MoCl3* + Cl*", "rev-vdW-DF2": [0.23, 0.23, 10.5, 11.0, 11.2], "r²SCAN+rVV10": [0.25, 0.25, 10.2, 10.8, 11.1], "optB88-vdW": [0.23, 0.23, 10.4, 10.9, 11.2], "RPBE": [0.02, 0.16, 10.8, 11.0, 11.3], "bonds_at_the_saddle": "Mo–Cl 3.28 Å", "log10_prefactor": 13.0}, {"step": "MoCl4* → MoCl4(g)", "rev-vdW-DF2": [5.74, 5.74, -42.1, -31.6, -24.3], "r²SCAN+rVV10": [5.91, 5.91, -43.9, -33.1, -25.5], "optB88-vdW": [5.64, 5.64, -41.0, -30.7, -23.5], "RPBE": [3.59, 3.59, -19.2, -12.7, -8.2], "log10_prefactor": 18.9}], "O2*": [{"step": "O2* → 2 O*", "rev-vdW-DF2": [-6.85, 0.08, 11.6, 11.7, 11.8], "r²SCAN+rVV10": [-7.38, 0.05, 11.9, 12.0, 12.1], "optB88-vdW": [-6.89, 0.08, 11.6, 11.8, 11.9], "RPBE": [-6.29, 0.14, 11.0, 11.2, 11.4], "bonds_at_the_saddle": "O–O 1.30 Å", "log10_prefactor": 12.4}, {"step": "O2* → O2(g)", "rev-vdW-DF2": [1.65, 1.65, -1.2, 1.7, 3.7], "r²SCAN+rVV10": [1.42, 1.42, 1.2, 3.7, 5.4], "optB88-vdW": [1.7, 1.7, -1.8, 1.2, 3.3], "RPBE": [1.24, 1.24, 3.1, 5.3, 6.8], "log10_prefactor": 16.2}], "CH3OH*": [{"step": "CH3OH* → CH3O* + H*", "values": "as above"}, {"step": "CH3OH* → CH3OH(g)", "rev-vdW-DF2": [0.84, 0.84, 7.7, 9.1, 10.0], "r²SCAN+rVV10": [0.96, 0.96, 6.4, 8.0, 9.1], "optB88-vdW": [0.87, 0.87, 7.4, 8.8, 9.8], "RPBE": [0.27, 0.27, 13.0, 13.1, 13.1], "log10_prefactor": 16.5}, {"step": "CH3OH* → CH2OH* + H*", "rev-vdW-DF2": [-0.56, 0.69, 6.2, 7.2, 7.9], "r²SCAN+rVV10": [-0.66, 0.72, 6.0, 7.0, 7.7], "optB88-vdW": [-0.47, 0.78, 5.3, 6.4, 7.3], "RPBE": [-0.26, 0.91, 3.9, 5.3, 6.3], "bonds_at_the_saddle": "C–H 1.48 Å", "log10_prefactor": 13.3}]}, "the_precursor_alone": {"about": "One dose and purge of the precursor on the clean face at 400 °C, in rev-vdW-DF2's simulation.", "gases_given_off_less_taken_up_per_nm2": {"MoCl4(g)": -2.7, "MoCl3(g)": 0.22}, "left_on_each_nm2": {"Cl*": 10}, "doubt": "For its gases to leave at 400 °C, the model's crowding has to weaken their binding: MoCl3's by at least 2.3 eV. On a real face they may stay, or react in another way.", "one_of_its_routes": "MoCl4(g) → Mo(s) + 4 Cl*", "steps": [{"step": "MoCl4(g) → MoCl4*", "values": "as above"}, {"step": "MoCl4* → MoCl2* + 2 Cl*, with no saddle by assumption", "values": "as above"}, {"step": "MoCl2* → MoCl* + Cl*", "values": "as above"}, {"step": "MoCl* → Mo* + Cl*", "values": "as above"}, {"step": "Mo* → Mo(s)", "values": "as above"}]}, "by_thermodynamics": {"about": "Each reactant's most favourable overall reaction by itself or with the film, whatever its rate, among the calculated solids and this network's gases, by rev-vdW-DF2's free energy at 300 °C.", "MoCl4": {"reaction": "Mo(s) + MoCl4(g) → 2 MoCl2(s)", "electronic energy, and free energy at 200, 300 and 400 °C with each gas at 1 bar, in eV": {"rev-vdW-DF2": [-2.56, -1.34, -1.11, -0.87], "r²SCAN+rVV10": [-2.52, -1.3, -1.07, -0.83], "optB88-vdW": [-2.7, -1.48, -1.25, -1.01], "RPBE": [-1.09, 0.12, 0.36, 0.59]}, "agreement": "The functionals disagree on the sign at 300 °C, where they differ by up to 1.61 eV, or 170% of its mean size."}, "O2": {"reaction": "Mo(s) + O2(g) → MoO2(s)", "electronic energy, and free energy at 200, 300 and 400 °C with each gas at 1 bar, in eV": {"rev-vdW-DF2": [-6.27, -5.32, -5.13, -4.94], "r²SCAN+rVV10": [-6.48, -5.53, -5.34, -5.15], "optB88-vdW": [-6.56, -5.61, -5.42, -5.23], "RPBE": [-5.19, -4.23, -4.04, -3.86]}, "agreement": "The functionals agree on the sign at 300 °C, where they differ by up to 1.38 eV, or 28% of its mean size."}, "CH3OH": {"reaction": "5/2 Mo(s) + CH3OH(g) → Mo2C(s) + 1/2 MoO2(s) + 2 H2(g)", "electronic energy, and free energy at 200, 300 and 400 °C with each gas at 1 bar, in eV": {"rev-vdW-DF2": [-1.41, -2.13, -2.19, -2.26], "r²SCAN+rVV10": [-1.32, -2.03, -2.09, -2.16], "optB88-vdW": [-1.53, -2.25, -2.31, -2.38], "RPBE": [-0.63, -1.35, -1.41, -1.48]}, "agreement": "The functionals agree on the sign at 300 °C, where they differ by up to 0.90 eV, or 45% of its mean size."}}, "decomposition_in_the_gas": {"method": "Single points in Gaussian bases in our DFT code, on PBE0-D3(BJ) structures, for the single steps that a search with the learned potential OrbMol-v2 found likeliest. Saddles have transition-state theory's rates, and bonds that break without one a ceiling, from rejoining at every collision. The rates are for 10 Pa of the vapour in 100 Pa of N2, and are forward ones alone, so less is lost where the products rejoin. Surfaces, chains and routes of several steps aren't counted, and can be far faster. Against 5 measured rates of silanes' and aluminium alkyls' eliminations at high pressure, the rates were off by a mean factor of 18.1 in ωB97M-V, 19.8 in PBE0-D3(BJ) and 86.0 in r²SCAN-D4. As free-energy barriers, in ωB97M-V, 8 differences between them of over 0.2 eV (0.68 on average) were 29% off, and 100% had the right sign. So ωB97M-V missed our pass mark (tenfold, with differences under 50% off and 85% right in sign). No transition metal's rate was checked, nor the slowing at low pressure. These rates aren't in the simulation.", "MoCl4": {"fastest_at_400_°C": "MoCl4 → MoCl3 + Cl", "log10 of a ceiling on the calculated channels' forward rate per second at 200, 300 and 400 °C": {"ωB97M-V": [-19.1, -13.3, -9.4], "PBE0-D3(BJ)": [-20.2, -14.2, -10.2], "r²SCAN-D4": [-22.6, -16.1, -11.7], "ωB97M(2)": [-20.0, -14.1, -10.0], "CCSD(T)": [-18.8, -13.1, -9.2]}}, "O2": {"fastest_at_400_°C": "O2 → 2 O", "log10 of a ceiling on the calculated channels' forward rate per second at 200, 300 and 400 °C": {"ωB97M-V": [-48.3, -38.7, -32.0], "PBE0-D3(BJ)": [-49.1, -39.4, -32.5], "r²SCAN-D4": [-51.4, -41.2, -34.1], "ωB97M(2)": [-47.9, -38.4, -31.7], "CCSD(T)": [-45.8, -36.6, -30.2]}}, "CH3OH": {"fastest_at_400_°C": "CH3OH → CH3 + OH", "log10 of a ceiling on the calculated channels' forward rate per second at 200, 300 and 400 °C": {"ωB97M-V": [-27.2, -20.1, -15.0], "PBE0-D3(BJ)": [-26.3, -19.3, -14.4], "r²SCAN-D4": [-24.5, -17.9, -13.2], "ωB97M(2)": [-27.5, -20.3, -15.2], "CCSD(T)": [-26.8, -19.7, -14.8]}}}}, "simulated_growth": {"about": "Simulated every 25 °C. Growth is the metal's atoms a nm² in the last cycle, and counts from 0.15. It's unlimited, as in chemical vapour deposition, if it's over 30 or if a dose of the precursor by itself still deposits over a quarter as much after 200 to 1,900 s of it, on the shared steps, which lack any traps or routes that this cycle's add. That deposit may then still be changing, by tenfold or more. What one reactant deposits otherwise is named at about that share, and etching is a net loss of the metal. Such rates assume an endless supply of gas. Self-limited growth needn't be saturated, since the cycle may clear the residues that stop a reactant by itself. A window is where growth is self-limited, the metal's share of the deposit is within 9 at.% of the film's, the precursor doesn't go on depositing with its residues, and no foreign solid is named. One is named only if it's favoured at the end of every dose (in unlimited growth, of the precursor's), among the elements and the incomplete set of compounds, nearly all binary, that were calculated. The face also has to hold over one atom a nm² of each of its foreign elements, even if only in whole ligands, so a solid may be favoured within a window too. Of several, the one that gains most for each of its atoms is named, though another may be more stable. All four functionals put every checked deposition from a halide, a carbonyl or RuO4 too far uphill, by about half of its enthalpy's mean size, so a lack of growth, or etching, may be false even where they agree.", "doubt": "Near or below the simulated amounts of O*, DFT's layers rebuild the face or react, so their saturation is unsure, and a real face may go on reacting.", "rev-vdW-DF2": {"outcomes": {"50 to 600 °C": "no growth of Mo, with solid MoO2 favoured", "625 to 650 °C": "etching"}, "°C": [100, 150, 200, 250, 300, 350, 400], "Mo in a cycle": [0, 0, 0, 0, 0, 0, 0], "Mo from the precursor alone": [0, 0, 0.0066, 0.013, 0, 0, 0], "at_400_°C_where_the_cycles_give_no_growth": {"left_on_each_nm2": {"O*": 15}}}, "r²SCAN+rVV10": {"outcomes": {"50 to 600 °C": "no growth of Mo, with solid MoO2 favoured", "625 °C": "etching, with solid MoO2 favoured", "650 °C": "etching"}, "°C": [100, 150, 200, 250, 300, 350, 400], "Mo in a cycle": [0, 0, 0, 0, 0, 0, 0], "Mo from the precursor alone": [0, 0, 0, 0.029, 0.0061, 0, 0], "at_400_°C_where_the_cycles_give_no_growth": {"left_on_each_nm2": {"O*": 15}}}, "optB88-vdW": {"outcomes": {"50 to 650 °C": "no growth of Mo, with solid MoO2 favoured"}, "°C": [100, 150, 200, 250, 300, 350, 400], "Mo in a cycle": [0, 0, 0, 0, 0, 0, 0], "Mo from the precursor alone": [0, 0, 0.0062, 0.011, 0, 0, 0], "at_400_°C_where_the_cycles_give_no_growth": {"left_on_each_nm2": {"O*": 16}}}, "RPBE": {"outcomes": {"50 to 300 °C": "no growth of Mo, with solid Mo4O11 favoured", "325 to 400 °C": "no growth of Mo", "425 to 650 °C": "etching"}, "°C": [100, 150, 200, 250, 300, 350, 400], "Mo in a cycle": [0, 0, 0, 0, 0, 0, -0.052], "Mo from the precursor alone": [0, 0, 0, 0, 0, -0.083, -1.9], "at_400_°C_where_the_cycles_give_no_growth": {"left_on_each_nm2": {"O*": 14}}}, "rev-vdW-DF2, if every adsorbate crowds every other": {"50 to 600 °C": "no growth of Mo, with solid MoO2 favoured", "625 to 650 °C": "etching"}, "rev-vdW-DF2, if a metal atom can join or leave the film with one halogen, as at a kink": {"50 to 600 °C": "no growth of Mo, with solid MoO2 favoured", "625 to 650 °C": "etching"}}, "one_simulated_cycle": {"about": "Cycle 21 of rev-vdW-DF2's simulation at 400 °C, on each nm². Only the largest amounts are given.", "doses": [{"dose": "MoCl4", "gases_given_off_less_taken_up": {"MoCl4(g)": -0.082, "MoOCl4(g)": 0.082}, "left_after_its_purge": {"O*": 15}}, {"dose": "O2", "gases_given_off_less_taken_up": {"O2(g)": -0.084}, "left_after_its_purge": {"O*": 15}}, {"dose": "CH3OH", "gases_given_off_less_taken_up": {"O2(g)": 0.04}, "left_after_its_purge": {"O*": 15}}]}, "simulated_window_up_to_400_°C": {"rev-vdW-DF2": "none", "r²SCAN+rVV10": "none", "optB88-vdW": "none", "RPBE": "none", "agreement": "No functional has one.", "rev-vdW-DF2, if every adsorbate crowds every other": "none", "rev-vdW-DF2, if the steps whose tops weren't found have no barrier": "none", "rev-vdW-DF2, if a metal atom can join or leave the film with one halogen, as at a kink": "none"}}